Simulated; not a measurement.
{"material": "amorphous SiO₂/largely crystalline HfO₂ with an oxide layer of 75% Ce and 25% Lu", "family": "dipole layers between amorphous silica and largely crystalline hafnia", "design": {"dopant": "Lu", "codopant": "Ce", "share": 75}, "added_cations_1e14_per_cm2": {"Ce": 5.44, "Lu": 1.81}, "method": "Learned potentials made this structure. NEP89 quenched the two films, and PET-MAD relaxed them, and then, with every mass set to 25 u, melted the middle of the stack at 5000 K, held it at 3200 K for 4.5 ps, cooled it to 1400 K in 9 ps and then to 100 K, and relaxed it. r²SCAN at 500 eV (PAW, Γ point, dipole correction) then relaxed it for up to 12 steps, towards 0.12 eV/Å. Atoms tagged 0 stayed where the potentials put them, and those tagged 2 moved as one body. The undoped stacks' and crystalline oxides' values were calculated beforehand in the DFT code, with the same PAW files. A threshold shift is the vacuum step of a blank, which is the same stack with a layer of HfO₂, less this stack's.", "check_against_measurements": "This method missed its check: for six elements, differences between mean shifts were 0.32 V off, where 0.25 was allowed and predicting no change gives 0.44. That supports a large change's direction, and not its size. The other quantities are unchecked. No measured shift was compared for Ce. No measured shift was compared for Lu.", "limits": "There is no silicon channel, gate metal or fixed charge, and the layer was put at the interface by hand. The potentials have no explicit long-range electrostatics. PET-MAD's energies favour large dipoles more than r²SCAN's do, so it probably exaggerates differences between layers. The slab's free faces can set its gap. The melt's height is fixed by an assumed volume for each oxide, which the added thickness mostly repeats.", "note": "This is one small glass. Its step scatters from glass to glass by 0.6 to 1.2 V, depending on the layer, so only the mean of many is a prediction. A state's shares are as the DFT code divides it among the atoms, and another division would give other shares.", "zero_of_the_shifts": "The blank only adds HfO₂ to HfO₂, which should shift nothing, yet its vacuum step lies 0.26 ± 0.05 V from that of the stack with no layer, for an unknown cause. So the zero of these shifts is unsure by about that much, and those from the blank were mostly more negative than the measured ones.", "threshold_shift_of_all_cells_V": {"mean": -0.427, "standard_error": 0.062, "cells": 127, "mean_from_the_stack_with_no_layer": -0.159}, "r2SCAN": {"vacuum_step_hafnia_less_silica_eV": -0.786, "slab_gap_eV": 1.38, "highest_filled_state_shares": {"Si": 0.0, "O": 0.84, "Hf": 0.02, "Ce": 0.1, "Lu": 0.04}, "lowest_empty_state_shares": {"Si": 0.0, "O": 0.03, "Hf": 0.0, "Ce": 0.97, "Lu": 0.0}, "threshold_shift_V": -1.235, "largest_force_left_eV_per_angstrom": 1.737, "dopants": {"Ce": {"effective_coordination_number": 5.03, "oxygen_bond_angstrom": 2.225, "share_of_its_oxygens_on_Si": 0.43, "share_of_its_oxygens_on_Hf": 0.38}, "Lu": {"effective_coordination_number": 4.66, "oxygen_bond_angstrom": 2.168, "share_of_its_oxygens_on_Si": 0.33, "share_of_its_oxygens_on_Hf": 0.56}}, "Si_O_Si_bridges": 42, "oxygens_on_one_Si": 12, "O_O_bonds": 0}, "structure_from_the_learned_potentials": {"cell_angstrom": [10.5, 10.5, 29.0], "elements": "Si O O Si O O Si O O O O O O O O O O O Si Si O Si O O O O Si Si O O Si O O Si Si O Si O Si Si O O O O Si Si O O O O O O O Si Si O O O Si Si Si O O Si O O O Si O O O Si O Hf Hf O Hf O O O Hf O O Hf O O O O O O Hf Hf Hf O O O O Hf O Hf Hf O O Hf Hf O O Hf O Hf Hf O Hf O Hf O Hf O O O O O Hf O O Hf O O O Hf O O O O O O O O O O O Hf O Hf Ce O O O Ce O Lu O O Lu Ce O Ce Ce O O O O O Ce O O O", "tags": "11011001011100100110111101100100010001010000011110010010001101101000101011122212211221222112121122221112122112222112111122112212112121122122111211111111111111111111111", "positions_angstrom": [[4.008, 9.521, 11.233], [3.765, 6.684, 9.577], [6.627, 9.704, 5.223], [1.176, 8.803, 11.801], [3.198, 6.738, 14.526], [6.718, 4.893, 7.417], [4.509, 2.993, 8.13], [5.853, 2.992, 9.019], [7.6, 8.615, 7.514], [0.061, 9.06, 12.882], [6.037, 3.899, 16.583], [7.51, 10.115, 12.488], [5.556, 5.339, 5.079], [1.045, 4.351, 5.74], [3.901, 9.73, 9.652], [8.348, 3.036, 8.08], [1.243, 9.675, 5.354], [7.672, 4.631, 9.995], [0.642, 6.174, 10.666], [0.204, 8.68, 6.13], [2.63, 9.525, 12.052], [6.655, 0.321, 11.352], [1.944, 1.497, 13.255], [9.773, 5.685, 11.363], [4.457, 6.346, 7.199], [1.44, 7.164, 11.676], [5.125, 6.906, 10.449], [7.862, 9.688, 6.299], [9.864, 2.401, 6.043], [1.469, 4.917, 10.082], [4.021, 10.445, 8.239], [7.293, 3.114, 5.631], [2.915, 6.08, 5.106], [0.951, 3.406, 9.729], [3.371, 5.82, 8.262], [4.822, 3.277, 6.55], [7.117, 3.914, 8.66], [0.769, 9.343, 10.308], [1.555, 5.878, 5.996], [8.93, 4.341, 11.046], [3.652, 4.265, 8.679], [3.831, 10.454, 5.119], [1.917, 5.953, 7.577], [3.85, 1.557, 8.329], [6.113, 4.17, 6.078], [2.334, 2.793, 12.308], [6.368, 7.474, 9.558], [4.576, 0.371, 20.33], [6.784, 1.906, 11.282], [1.891, 1.73, 5.972], [5.171, 9.845, 7.258], [1.882, 2.51, 10.73], [8.015, 0.734, 6.788], [0.844, 2.901, 6.476], [6.805, 2.796, 15.655], [9.223, 9.119, 5.621], [2.683, 10.059, 7.404], [0.941, 3.118, 8.09], [10.378, 8.534, 9.234], [7.328, 8.728, 9.143], [2.395, 0.167, 5.917], [6.169, 5.177, 14.111], [5.018, 0.131, 11.832], [8.362, 2.306, 6.609], [0.226, 6.975, 9.338], [4.749, 7.971, 5.2], [0.517, 7.113, 5.738], [4.431, 6.442, 5.585], [8.839, 8.681, 9.706], [0.293, 8.938, 7.737], [9.932, 3.293, 10.306], [5.069, 9.499, 5.658], [8.205, 3.608, 15.375], [3.396, 1.999, 19.827], [8.304, 9.24, 19.898], [3.745, 9.165, 22.101], [4.863, 7.417, 22.39], [6.228, 0.414, 23.862], [8.975, 7.352, 20.209], [3.744, 5.671, 22.102], [4.86, 0.416, 22.387], [7.064, 3.685, 19.577], [2.106, 7.658, 19.978], [7.526, 9.16, 23.491], [3.745, 2.168, 22.1], [3.808, 8.777, 17.88], [8.996, 5.663, 22.102], [6.272, 2.16, 21.904], [8.67, 0.41, 23.913], [3.105, 1.454, 15.658], [0.167, 8.817, 16.527], [2.278, 9.164, 23.495], [8.382, 5.503, 19.603], [3.421, 3.918, 23.914], [9.947, 5.916, 14.62], [6.749, 5.908, 18.481], [8.67, 3.908, 23.912], [4.86, 3.919, 22.388], [8.675, 7.412, 23.919], [7.523, 2.159, 23.488], [8.266, 2.16, 19.95], [9.618, 0.4, 20.412], [1.595, 2.438, 18.89], [2.275, 2.166, 23.49], [3.388, 9.136, 19.841], [0.979, 3.916, 23.864], [8.997, 9.16, 22.101], [3.206, 8.289, 15.876], [6.985, 8.692, 18.437], [10.114, 7.412, 22.393], [10.11, 3.911, 22.389], [1.026, 9.155, 21.911], [7.526, 5.661, 23.491], [4.123, 5.729, 18.307], [0.282, 3.868, 18.091], [3.427, 7.418, 23.921], [5.457, 7.408, 18.121], [9.597, 10.495, 15.456], [9.527, 2.115, 18.326], [4.133, 3.95, 20.311], [6.274, 9.158, 21.907], [6.233, 7.412, 23.864], [5.393, 4.103, 18.439], [4.719, 7.515, 20.214], [6.229, 3.915, 23.862], [2.275, 5.667, 23.494], [4.449, 9.345, 14.551], [1.022, 2.16, 21.906], [1.692, 9.466, 15.173], [0.503, 0.718, 18.928], [6.273, 5.662, 21.906], [2.129, 0.21, 19.923], [1.023, 5.66, 21.908], [1.463, 5.088, 19.005], [4.479, 2.355, 18.298], [3.421, 0.418, 23.912], [8.995, 2.159, 22.098], [9.635, 9.488, 18.324], [0.984, 7.411, 23.869], [0.98, 0.416, 23.863], [7.439, 0.546, 19.183], [2.918, 5.874, 19.944], [6.89, 1.33, 16.299], [10.111, 0.41, 22.389], [5.369, 7.064, 13.778], [3.965, 2.799, 12.436], [8.242, 3.935, 12.422], [8.85, 8.153, 15.991], [1.043, 1.228, 15.28], [0.918, 3.648, 16.188], [8.746, 9.131, 13.835], [9.276, 5.265, 17.852], [7.373, 7.471, 13.946], [7.869, 10.232, 17.076], [6.118, 3.69, 12.349], [5.286, 7.36, 16.147], [8.084, 5.743, 15.554], [1.41, 5.378, 14.793], [9.611, 3.911, 20.231], [4.738, 8.1, 11.518], [1.122, 0.087, 17.214], [1.452, 7.279, 16.514], [1.681, 4.101, 13.025], [4.262, 0.928, 14.091], [5.448, 5.737, 11.492], [6.713, 10.076, 9.859], [5.986, 2.461, 14.251]]}, "structure_after_r2SCAN": {"cell_angstrom": [10.5, 10.5, 29.0], "elements": "Si O O Si O O Si O O O O O O O O O O O Si Si O Si O O O O Si Si O O Si O O Si Si O Si O Si Si O O O O Si Si O O O O O O O Si Si O O O Si Si Si O O Si O O O Si O O O Si O Hf Hf O Hf O O O Hf O O Hf O O O O O O Hf Hf Hf O O O O Hf O Hf Hf O O Hf Hf O O Hf O Hf Hf O Hf O Hf O Hf O O O O O Hf O O Hf O O O Hf O O O O O O O O O O O Hf O Hf Ce O O O Ce O Lu O O Lu Ce O Ce Ce O O O O O Ce O O O", "tags": "11011001011100100110111101100100010001010000011110010010001101101000101011122212211221222112121122221112122112222112111122112212112121122122111211111111111111111111111", "positions_angstrom": [[4.157, 9.441, 11.188], [3.77, 6.693, 9.562], [6.627, 9.704, 5.223], [1.346, 8.636, 11.813], [3.441, 6.495, 14.308], [6.718, 4.893, 7.417], [4.509, 2.993, 8.13], [5.848, 2.998, 9.04], [7.6, 8.615, 7.514], [0.392, 8.729, 13.082], [6.478, 3.43, 16.304], [7.596, 9.864, 12.305], [5.556, 5.339, 5.079], [1.045, 4.351, 5.74], [3.913, 9.688, 9.631], [8.348, 3.036, 8.08], [1.243, 9.675, 5.354], [7.654, 4.616, 10.004], [0.67, 6.118, 10.604], [0.204, 8.68, 6.13], [2.796, 9.357, 12.028], [6.713, 0.203, 11.302], [1.757, 1.146, 12.919], [9.768, 5.719, 11.304], [4.457, 6.346, 7.199], [1.602, 7.022, 11.565], [5.178, 6.809, 10.377], [7.862, 9.688, 6.299], [9.864, 2.401, 6.043], [1.464, 4.831, 10.078], [4.021, 10.445, 8.239], [7.293, 3.114, 5.631], [2.915, 6.08, 5.106], [0.88, 3.355, 9.706], [3.371, 5.82, 8.262], [4.822, 3.277, 6.55], [7.117, 3.914, 8.66], [0.76, 9.251, 10.403], [1.555, 5.878, 5.996], [8.898, 4.374, 11.058], [3.652, 4.265, 8.679], [3.831, 10.454, 5.119], [1.917, 5.953, 7.577], [3.85, 1.557, 8.329], [6.113, 4.17, 6.078], [2.197, 2.54, 12.184], [6.434, 7.345, 9.486], [4.791, 0.088, 20.057], [6.951, 1.781, 11.225], [1.891, 1.73, 5.972], [5.171, 9.845, 7.258], [1.782, 2.367, 10.597], [8.015, 0.734, 6.788], [0.844, 2.901, 6.476], [6.846, 2.182, 15.284], [9.223, 9.119, 5.621], [2.683, 10.059, 7.404], [0.941, 3.118, 8.09], [10.409, 8.496, 9.241], [7.354, 8.646, 9.127], [2.395, 0.167, 5.917], [6.14, 4.79, 13.893], [5.093, 0.094, 11.807], [8.362, 2.306, 6.609], [0.27, 6.939, 9.287], [4.749, 7.971, 5.2], [0.517, 7.113, 5.738], [4.431, 6.442, 5.585], [8.865, 8.616, 9.703], [0.293, 8.938, 7.737], [9.876, 3.301, 10.327], [5.069, 9.499, 5.658], [8.363, 2.655, 14.764], [3.623, 1.71, 19.521], [8.775, 8.909, 19.548], [4.036, 8.856, 21.812], [5.154, 7.108, 22.101], [6.519, 0.105, 23.573], [9.331, 7.044, 19.978], [4.035, 5.362, 21.812], [5.152, 0.107, 22.098], [7.261, 3.302, 19.304], [2.409, 7.329, 19.8], [7.817, 8.85, 23.202], [4.036, 1.859, 21.81], [4.092, 8.505, 17.656], [9.287, 5.354, 21.813], [6.563, 1.851, 21.615], [8.961, 0.101, 23.624], [2.862, 1.951, 15.171], [0.454, 9.053, 15.955], [2.569, 8.855, 23.206], [8.52, 5.212, 19.492], [3.712, 3.609, 23.625], [10.192, 5.762, 14.213], [6.865, 5.576, 18.441], [8.961, 3.599, 23.622], [5.151, 3.61, 22.098], [8.966, 7.103, 23.63], [7.814, 1.85, 23.199], [8.466, 1.823, 19.712], [9.959, 0.111, 20.094], [1.77, 2.289, 18.762], [2.566, 1.857, 23.201], [3.624, 8.839, 19.615], [1.27, 3.607, 23.574], [9.288, 8.85, 21.812], [3.529, 8.105, 15.691], [7.378, 8.3, 18.165], [10.405, 7.102, 22.104], [10.401, 3.602, 22.099], [1.317, 8.846, 21.621], [7.816, 5.352, 23.202], [4.375, 5.425, 17.931], [0.394, 3.736, 18.043], [3.718, 7.109, 23.632], [5.753, 7.113, 17.899], [9.802, 10.539, 14.865], [9.652, 1.894, 18.048], [4.418, 3.655, 19.994], [6.565, 8.849, 21.617], [6.524, 7.103, 23.575], [5.657, 3.782, 18.099], [5.0, 7.196, 19.912], [6.52, 3.606, 23.573], [2.566, 5.358, 23.204], [4.811, 8.994, 14.262], [1.313, 1.851, 21.617], [2.49, 9.685, 15.016], [0.718, 0.574, 18.533], [6.564, 5.352, 21.616], [2.383, -0.119, 19.333], [1.314, 5.351, 21.619], [1.754, 4.959, 18.611], [4.631, 2.07, 17.949], [3.712, 0.108, 23.623], [9.286, 1.85, 21.809], [10.051, 9.279, 17.91], [1.275, 7.102, 23.58], [1.27, 0.107, 23.574], [7.722, 0.167, 18.948], [3.251, 5.571, 19.634], [6.768, 0.721, 15.927], [10.402, 0.101, 22.099], [5.566, 6.922, 13.62], [3.812, 2.653, 12.245], [8.234, 4.015, 12.47], [9.094, 8.349, 15.626], [0.665, 1.732, 14.848], [0.726, 3.698, 16.012], [8.853, 8.794, 13.547], [9.395, 5.021, 17.8], [7.666, 6.949, 13.626], [8.036, 9.922, 16.821], [5.874, 3.398, 12.18], [5.498, 7.135, 15.905], [8.315, 4.838, 14.47], [1.639, 5.321, 14.716], [9.844, 3.61, 20.002], [4.923, 8.037, 11.444], [1.075, 0.421, 16.607], [1.602, 7.358, 16.017], [1.467, 3.702, 13.089], [3.876, 0.557, 14.145], [5.428, 5.584, 11.371], [6.697, 9.987, 9.795], [5.808, 2.057, 14.001]]}, "run_times": ["melt and quench of 2 cells with the learned potential PET-MAD, 64 runs (167 atoms): 2,022 to 11,481 s each on 4 vCPUs (AMD EPYC, Intel Xeon).", "r²SCAN relaxation, 128 runs (167 atoms): 419 to 11,751 s each on 16 vCPUs (AMD EPYC, Intel Xeon).", "HSE06 single point, 4 runs (167 atoms): 603 to 1,278 s each on 16 vCPUs (AMD EPYC, Intel Xeon)."]}